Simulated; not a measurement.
{"material": "amorphous Sn₄₄In₃₉Ga₁₇ oxide", "family": "amorphous oxide semiconductors", "design": {"base": "Sn", "second": "Ga", "second_percent": 17, "third": "In", "third_percent": 39, "fourth": null, "fourth_percent": 0}, "nominal_atomic_percent": {"Ga": 6.25, "In": 14.34, "O": 63.24, "Sn": 16.18}, "method": "One cell of this glass, which learned potentials quenched from the melt and DFT then relaxed. One cell's values scatter about the glass's. Springs kept the hot anions from pairing. So fast a quench leaves more disorder than a real glass has, and the composition may really crystallise or unmix. VASP then calculated the cells in r²SCAN+rVV10 at one k-point, without spin. A cell counts as relaxed if no force is over 0.15 eV/Å. A learned potential proposes how the ions follow a strain or a field, and directions in which it slides are pinned. That can leave one cell's modulus a fifth too high. The moduli are Voigt's averages, an upper bound. Neighbours are counted within 1.32 times the cation's usual distance to its three nearest anions, and their means are over the cations. The mean bond length averages each kind of bond's median. The formation energy is from the elements' crystals and molecules, whose runs had their own cutoff and k-meshes, with no correction. The electrons' responses are plain r²SCAN's. ε∞ is from our DFT code, by perturbation theory on a 3×3×3 mesh, with the cells as VASP had relaxed them. The ions' part of κ is VASP's, with Born charges from a finite field at one k-point. The spectrum is VASP's, of independent electrons on a 3×3×3 mesh, with the empty bands raised by HSE06's shift. Tauc's line is fitted where α is 30,000 to 200,000 per cm, and no gap is given where it ends well below the cells' lowest transitions. The index is at 633 nm, from our DFT code's ε∞, with that spectrum's dispersion.", "check_against_measurements": {"summary": "Against measurements on dense films and bulk glasses of oxides and oxynitrides, this method's mean error, and its root-mean-square error in a change, were: density 1% low and 5% (45 cases); Young's modulus 18% low and 21% (29 cases); index 1% high and 3% (34 cases); dielectric constant κ 3% low and 37% (76 cases); Tauc gap 13% low and 23% (31 cases, and 1 with no value). Over amorphous materials of all sorts, they were 1% high and 2% for 50 bond lengths, and 1% high and 13% for 53 coordination numbers. No formation energy or thermal conductivity was compared. Those cases had ε∞ from VASP's finite field at one k-point, so the index and κ with our DFT code's ε∞ haven't been compared with measurements.", "properties": {"density": {"bar": "met", "least_change_taken_as_resolved": "12%"}, "Young's modulus": {"bar": "missed, with an error in a change of 21% (23% among films), against a bar of 11% and 64% for predicting no change", "least_change_taken_as_resolved": "26%"}, "refractive index": {"bar": "missed, with an error in a change of 4.1% among films, against a bar of 3.5% and 19% for predicting no change", "least_change_taken_as_resolved": "7%"}, "dielectric constant κ": {"bar": "missed, with an error in a change of 37% (45% among films), against a bar of 15% and 90% for predicting no change", "least_change_taken_as_resolved": "57%"}, "mean bond length": {"bar": "missed, with an error in a change of 2.7% among films, against a bar of 2% and 22% for predicting no change", "least_change_taken_as_resolved": "4%"}, "mean coordination number": {"bar": "missed, with an error in a change of 13% (15% among films), against a bar of 10% and 69% for predicting no change", "least_change_taken_as_resolved": "17%"}}}, "atoms_in_the_cell": {"Ga": 6, "In": 14, "O": 62, "Sn": 16}, "density_g_per_cm3": 6.332, "youngs_modulus_gpa": 118.465, "mean_coordination": 5.639, "mean_bond_length_angstrom": 2.08, "formation_energy_ev_per_atom": -1.805, "static_dielectric_constant": 13.784, "refractive_index": 2.08, "bulk_modulus_gpa": 97.146, "shear_modulus_gpa": 45.677, "electronic_dielectric_constant": 4.119, "hse06_gap_between_levels_at_gamma_ev": 2.234, "failures": [], "structure_from_the_learned_potential": {"cubic_cell_side_angstrom": 10.9, "positions_angstrom": {"Ga": [[0.515, 4.212, 6.664], [3.395, 2.058, 0.434], [4.242, 9.1, 0.393], [2.099, 2.819, 8.855], [1.873, 8.139, 7.795], [6.378, 9.959, 9.139]], "In": [[8.283, 1.737, 8.146], [9.014, 1.431, 2.137], [7.629, 7.449, 10.822], [8.343, 4.245, 0.03], [3.292, 5.363, 0.528], [4.813, 7.015, 8.741], [4.182, 7.345, 2.953], [3.862, 1.277, 3.53], [0.553, 6.092, 3.043], [6.772, 2.037, 5.385], [3.905, 3.459, 5.934], [3.314, 10.807, 8.735], [10.881, 5.64, 9.412], [8.132, 5.087, 7.664]], "O": [[8.053, 8.512, 1.69], [7.26, 0.226, 1.87], [0.042, 2.591, 5.862], [1.972, 1.744, 1.792], [9.49, 8.873, 6.715], [6.061, 5.553, 7.663], [7.505, 5.729, 1.211], [1.733, 4.793, 2.035], [2.332, 9.804, 1.06], [0.314, 7.919, 8.817], [10.224, 5.603, 7.349], [10.453, 10.697, 2.169], [10.159, 7.494, 3.913], [7.552, 2.679, 1.112], [7.318, 0.654, 9.676], [5.176, 10.623, 7.798], [1.063, 7.466, 6.182], [8.043, 6.454, 6.034], [0.115, 9.802, 10.394], [10.178, 3.136, 2.763], [5.833, 10.428, 4.584], [5.638, 2.724, 7.07], [1.71, 6.299, 10.278], [0.564, 3.74, 8.492], [5.74, 8.226, 7.104], [8.541, 9.62, 4.046], [5.758, 8.247, 10.146], [8.077, 8.984, 9.353], [4.999, 10.624, 10.482], [10.488, 5.155, 4.833], [5.183, 2.664, 4.328], [4.597, 5.43, 5.304], [7.593, 0.489, 6.582], [3.002, 8.793, 9.587], [4.628, 1.454, 1.658], [3.141, 6.813, 7.591], [3.196, 10.835, 4.952], [3.473, 3.804, 8.101], [8.419, 3.281, 6.513], [4.236, 7.972, 5.048], [4.972, 2.473, 10.261], [2.315, 6.884, 3.722], [10.484, 1.795, 0.405], [10.346, 4.6, 0.276], [6.379, 7.04, 3.759], [2.293, 1.115, 10.085], [2.363, 3.532, 10.73], [2.097, 4.687, 5.941], [3.356, 7.47, 0.972], [9.92, 0.386, 7.845], [7.505, 3.527, 9.104], [2.512, 2.421, 4.653], [0.111, 7.643, 1.452], [2.288, 1.444, 7.522], [5.098, 9.045, 2.099], [4.686, 5.351, 2.24], [0.194, 10.691, 5.086], [8.668, 6.031, 9.592], [2.665, 9.638, 7.1], [7.6, 4.091, 4.051], [4.918, 5.356, 10.057], [8.656, 1.505, 4.325]], "Sn": [[0.928, 0.308, 0.702], [9.822, 8.879, 2.559], [9.469, 3.398, 4.651], [9.999, 7.06, 5.866], [6.772, 9.55, 3.035], [5.355, 3.802, 8.761], [9.882, 9.473, 8.69], [9.232, 10.698, 5.684], [6.055, 6.747, 5.789], [0.669, 3.327, 1.252], [6.54, 5.177, 2.851], [1.503, 8.188, 0.039], [2.797, 6.497, 5.608], [1.545, 1.046, 5.716], [4.54, 9.716, 6.04], [6.252, 1.253, 0.418]]}}, "structure_relaxed_by_dft": {"cubic_cell_side_angstrom": 10.885, "positions_angstrom": {"Ga": [[0.492, 4.205, 6.637], [3.4, 2.053, 0.415], [4.246, 9.1, 0.404], [2.084, 2.824, 8.84], [1.873, 8.14, 7.791], [6.377, 9.949, 9.102]], "In": [[8.321, 1.751, 8.14], [8.993, 1.418, 2.135], [7.615, 7.442, 10.804], [8.332, 4.246, 0.04], [3.29, 5.349, 0.528], [4.802, 7.01, 8.74], [4.163, 7.341, 2.951], [3.799, 1.321, 3.483], [0.546, 6.058, 3.044], [6.729, 1.966, 5.38], [3.89, 3.462, 5.92], [3.311, 10.799, 8.721], [10.863, 5.634, 9.403], [8.12, 5.079, 7.652]], "O": [[8.052, 8.49, 1.689], [7.249, 0.207, 1.855], [0.027, 2.558, 5.854], [1.98, 1.73, 1.804], [9.474, 8.864, 6.713], [6.051, 5.556, 7.652], [7.473, 5.728, 1.211], [1.749, 4.773, 2.045], [2.342, 9.785, 1.065], [0.3, 7.898, 8.805], [10.206, 5.61, 7.345], [10.442, 10.676, 2.171], [10.132, 7.46, 3.905], [7.544, 2.672, 1.109], [7.329, 0.655, 9.651], [5.164, 10.621, 7.774], [1.058, 7.47, 6.167], [8.032, 6.453, 6.019], [0.116, 9.781, 10.388], [10.161, 3.122, 2.766], [5.87, 10.418, 4.606], [5.628, 2.727, 7.045], [1.712, 6.284, 10.262], [0.53, 3.724, 8.482], [5.733, 8.231, 7.095], [8.542, 9.596, 4.047], [5.748, 8.242, 10.136], [8.072, 8.969, 9.337], [4.985, 10.622, 10.451], [10.473, 5.126, 4.84], [5.161, 2.647, 4.319], [4.595, 5.429, 5.292], [7.598, 0.474, 6.612], [2.98, 8.779, 9.553], [4.638, 1.459, 1.644], [3.139, 6.803, 7.58], [3.197, 10.833, 4.914], [3.467, 3.805, 8.091], [8.416, 3.279, 6.511], [4.22, 7.974, 5.039], [4.973, 2.464, 10.221], [2.298, 6.874, 3.713], [10.477, 1.788, 0.405], [10.335, 4.6, 0.295], [6.378, 7.051, 3.754], [2.278, 1.102, 10.072], [2.352, 3.526, 10.713], [2.091, 4.689, 5.942], [3.363, 7.455, 0.961], [9.955, 0.391, 7.846], [7.501, 3.522, 9.096], [2.474, 2.439, 4.642], [0.122, 7.626, 1.45], [2.296, 1.45, 7.502], [5.085, 9.047, 2.114], [4.668, 5.339, 2.246], [0.197, 10.66, 5.063], [8.654, 6.025, 9.584], [2.658, 9.644, 7.072], [7.586, 4.089, 4.044], [4.919, 5.346, 10.05], [8.624, 1.484, 4.319]], "Sn": [[0.933, 0.297, 0.711], [9.818, 8.855, 2.56], [9.437, 3.376, 4.648], [9.981, 7.058, 5.863], [6.771, 9.525, 3.039], [5.355, 3.8, 8.739], [9.873, 9.465, 8.684], [9.222, 10.676, 5.675], [6.048, 6.745, 5.791], [0.669, 3.319, 1.261], [6.521, 5.181, 2.858], [1.509, 8.169, 0.043], [2.787, 6.496, 5.599], [1.542, 1.035, 5.704], [4.532, 9.72, 6.016], [6.256, 1.248, 0.401]]}}, "run_times": ["melt and quench on the learned potential PET-MAD-S 1.6, 6 runs (98 to 103 atoms): 2,195 to 6,760 s each on 16 vCPUs (AMD EPYC, Intel Xeon).", "r²SCAN response to a field in our DFT code, 4 runs (98 to 103 atoms): 27 to 32 s each on one H100."]}